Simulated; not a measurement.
{"formula": "C16H11BrCl2O2", "space_group": "P-1", "property": "Bader charges", "method": {"name": "r²SCAN+rVV10, with Bader's analysis of the density", "program": "our DFT code", "known_error": "In our tests on over 100 crystals, our DFT code's and VASP's mean charges of an element differed by 0.01 e in the median, and by about 0.3 e at most, in perchlorates, where our DFT code's match a calculation with all the electrons."}, "notes": ["Sites are numbered by element in the order of the structure's list, and are given only where an element's atoms differ by 0.05 e or more.", "A Bader charge is not an oxidation state: in a salt it's usually smaller, and in an alloy it also counts how the atoms share the space.", "Our own script averages the atoms' charges, and gives any maximum of the density on a bond between two like atoms of a non-metal or metalloid to those atoms.", "The remaining notes are on the crystal's structure and ground state.", "In a crystal of molecules, the gap in r²SCAN+rVV10 was typically 35 to 45% narrower than by G₀W₀ in our tests."], "values": {"mean_charges_e": {"C": 0.12, "H": 0.08, "O": -1.17, "Br": -0.08, "Cl": -0.24}, "charges_of_unlike_sites_e": {"C1": -0.02, "C2": 1.01, "C3": 0.03, "C4": 0.0, "C5": -0.04, "C6": 0.05, "C7": 0.06, "C8": -0.05, "C9": 0.06, "C10": 0.03, "C11": -0.02, "C12": -0.11, "C13": 0.43, "C14": 0.53, "C15": 0.02, "C16": -0.01, "H1": 0.09, "H2": 0.09, "H3": 0.11, "H4": 0.07, "H5": 0.1, "H6": 0.08, "H7": 0.12, "H8": 0.06, "H9": 0.08, "H10": 0.03, "H11": 0.09}, "mean_basin_volumes_Å3": {"C": 10.0, "H": 6.2, "O": 16.4, "Br": 35.9, "Cl": 30.3}}, "structure": {"cell": {"a": 7.382, "b": 7.815, "c": 12.91, "alpha": 83.46, "beta": 88.15, "gamma": 78.24}, "sites": [["C", "2i", 0.0629, 0.0154, 0.2541], ["C", "2i", 0.0731, 0.312, 0.1609], ["C", "2i", 0.097, 0.8863, 0.3379], ["C", "2i", 0.111, 0.1792, 0.2549], ["C", "2i", 0.1337, 0.2573, 0.0586], ["C", "2i", 0.1859, 0.921, 0.4239], ["C", "2i", 0.1906, 0.2113, 0.3456], ["C", "2i", 0.237, 0.0978, 0.0456], ["C", "2i", 0.2321, 0.083, 0.4298], ["C", "2i", 0.2909, 0.0282, 0.9473], ["C", "2i", 0.306, 0.14, 0.8553], ["C", "2i", 0.3292, 0.846, 0.942], ["C", "2i", 0.3593, 0.3516, 0.6704], ["C", "2i", 0.3593, 0.07, 0.7622], ["C", "2i", 0.3788, 0.7763, 0.8485], ["C", "2i", 0.3948, 0.8878, 0.7592], ["H", "2i", -0.0033, 0.9886, 0.1859], ["H", "2i", 0.0579, 0.7606, 0.3356], ["H", "2i", 0.0847, 0.3529, -0.0075], ["H", "2i", 0.2195, 0.4132, 0.6936], ["H", "2i", 0.2753, 0.2806, 0.859], ["H", "2i", 0.2828, 0.0074, 0.1141], ["H", "2i", 0.2987, 0.1087, 0.4983], ["H", "2i", 0.3889, 0.4009, 0.5907], ["H", "2i", 0.4042, 0.6354, 0.8459], ["H", "2i", 0.46, 0.3798, 0.7232], ["H", "2i", 0.4325, 0.8363, 0.6856], ["O", "2i", 0.0116, 0.5376, 0.8303], ["O", "2i", 0.3784, 0.1663, 0.6699], ["Br", "2i", 0.301, 0.6859, 0.0611], ["Cl", "2i", 0.2428, 0.757, 0.5263], ["Cl", "2i", 0.2514, 0.4119, 0.3559]], "relaxed_in": "r²SCAN+rVV10", "starting_structure": "a measured one from the Crystallography Open Database"}, "ground_state": {"method": "r²SCAN+rVV10", "program": "our DFT code", "energy_above_hull_meV_per_atom": 262, "magnetic_order": "none"}, "notes_on_the_results": {"notes": ["The remaining notes are on the crystal's structure and ground state.", "Its volume ends 7% smaller than in the measured structure from which it began. The calculation leaves out thermal and zero-point expansion."]}, "run_times": {"this_property": ["Our DFT code, r²SCAN+rVV10 single point with Bader charges (64 atoms, 60 k-points): 65 s on 16 vCPUs (Intel Xeon)."]}}